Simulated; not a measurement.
{"formula": "LuTaO4", "space_group": "P2/c", "property": "pair of antisites", "of": {"defect": "Lu and Ta on each other's sites", "charge": 0}, "method": {"name": "r²SCAN supercell, relaxed in a fixed cell", "program": "dft", "known_error": "It wasn't checked against measurement; in seven tests a larger cell changed it by up to 0.34 eV, and may change it by more where the two atoms aren't neighbours or leave their sites."}, "notes": ["Two nearby atoms of unlike elements, from among Lu and Ta, were exchanged in a supercell of 96 atoms that repeats every 10.9 Å, and all atoms were relaxed in the fixed cell.", "Only the neutral defect was calculated, though in a crystal with a gap a charged one may cost less.", "The values leave out spin–orbit coupling.", "The remaining notes are on the crystal's structure and ground state.", "In a wide-gap oxide of Ti, V, Nb, Ta, Mo or W, the gap in r²SCAN is typically 0 to 15% below the measured edge of absorption, by our tests.", "With spin–orbit coupling a gap in r²SCAN is usually too narrow, so it needn't be nearer the real one than the gap without."], "values": {"energy_to_exchange_two_nearby_atoms_eV": 2.18}, "structure": {"cell": {"a": 5.054, "b": 5.426, "c": 5.232, "beta": 96.04}, "sites": [["Lu", "2e", 0, 0.231, 0.25], ["Ta", "2f", 0.5, 0.6968, 0.25], ["O", "4g", 0.2476, 0.0832, 0.595], ["O", "4g", 0.2669, 0.4328, -0.001]], "relaxed_in": "r²SCAN", "starting_structure": "a calculated one from the Materials Project"}, "ground_state": {"method": "r²SCAN", "program": "dft", "energy_above_hull_meV_per_atom": 0, "magnetic_order": "none"}, "notes_on_the_results": {"notes": ["The cheapest pair is Lu–Ta (3.46 Å), whose exchange takes 2.18 eV.", "The mean distance to the atoms that were nearest to each site goes from 2.27 to 2.08 Å with Ta on Lu's site (6 O, which end at 1.86 to 2.25 Å) and from 1.92 to 2.12 Å with Lu on Ta's site (4 O). The only distance that shortens by 0.4 Å or more, to under 3.6 Å, is O–O, from 3.66 to 3.06 Å.", "The crystal's gap in r²SCAN is 4.63 eV, and the swap leaves 2.0 electrons in it, about 0.4 eV above the valence band, and 2.0 empty states in it, about 4.2 eV above the valence band. Further empty levels lie down to about 0.1 eV under the conduction band, and further filled levels lie up to about 0.3 eV above the valence band.", "A learned potential (PET-OMat) gave DFT its first guesses, and found no other low minimum by pushing the atoms around this pair, leaving aside any in which it goes back. Also relaxed: Lu–Ta (3.84 Å), 0.31 eV higher; Lu–Ta (3.57 Å), 0.48 eV higher."]}, "run_times": {"this_property": ["The learned potential PET-OMat, relaxations of a supercell with an antisite pair (96 atoms, 3 defect positions): 1.7 min on 16 vCPUs (AMD EPYC).", "r²SCAN relaxation in a fixed cell, 4 runs (96 atoms, 9 k-points): from 59 s to 81 s (both of those: 5 steps) on 16 vCPUs (AMD EPYC), summing to 4.8 min.", "r²SCAN single point, 7 runs (96 atoms): from 84 s (16 k-points) to 1.9 min (9 k-points, spin-polarised) on 16 vCPUs, summing to 11 min.", "r²SCAN single point, 2 runs (12 atoms): 10 s (72 k-points) and 13 s (128 k-points) on 4 vCPUs (AMD EPYC).", "Together these used 4.8 vCPU-hours.", "Its runs, timed or not, include those on the perfect crystal."]}}